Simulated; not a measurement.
{"formula": "WN", "space_group": "P-6m2", "property": "dilute substitutional solute", "of": {"solute": "Zn"}, "method": {"name": "r²SCAN supercell, relaxed in a fixed cell and corrected for its strain", "program": "dft", "known_error": "In pure non-magnetic metals, plain r²SCAN missed 22 measured heats of solution by 0.13 eV on average and up to 0.5, 32 changes of volume by 0.6 Å³ and up to 3.8, with transition metals' the worst, and 18 bindings with a vacancy by 0.07 eV and up to 0.2, and all three heats at saturation were 0.3 to 0.7 eV too high; no compound was checked."}, "notes": ["One atom of Zn took the place of one of W or N in a supercell of 64 atoms that repeats every 9.5 Å, and the atoms were relaxed in the fixed cell. Each of two unlike sites was calculated.", "No site between the atoms was calculated. Each relaxation kept its starting symmetry, so a lower form with less would have been missed. Zero-point motion and the entropy of vibrations are left out.", "The values leave out spin–orbit coupling.", "The remaining notes are on the crystal's structure and ground state.", "A real form can lie above another if it is made at high pressure or temperature. DFT can also misrank two forms, as r²SCAN puts rutile above anatase, and hcp Co above bcc."], "structure": {"cell": {"a": 2.852, "c": 2.891}, "sites": [["W", "1a", 0, 0, 0], ["N", "1d", "1/3", "2/3", 0.5]], "relaxed_in": "r²SCAN", "starting_structure": "a calculated one from the Materials Project"}, "values": {"replaces": "W", "heat_of_solution_from_its_element_eV": -0.91, "chemical_potential_of_the_replaced_atom_for_that_heat_from_its_element_eV": 0.0, "heat_of_solution_at_saturation_eV": -0.91, "change_of_volume_Å3_per_solute_atom": -0.7}, "ground_state": {"method": "r²SCAN", "program": "dft", "energy_above_hull_meV_per_atom": 326, "magnetic_order": "none"}, "notes_on_the_results": {"notes": ["Its heat of solution on W is −0.91 eV, counted from hcp Zn (space group P6_3/mmc), so dissolving it gives off heat. By these energies the host can't form from its gas at 1000 K and 1 bar, so that is in the growth that needs the least of it, with a chemical potential, counted from the element at 0 K, of 0.00 eV for W, in equilibrium with elemental W. It would be 2.09 eV on N. None of the compounds of Zn that were calculated would form first in that growth, so the heat at saturation is the same. With little or no cost even then, it may dissolve far beyond the dilute limit, or form a compound that isn't listed. The host lies 313 meV per atom above its competing phases, which set the chemical potentials. Its own atoms' are on average that much higher, and one element's may be several times that, which would shift the heats.", "Relaxing moves the nearest atoms: 6 N by 0.06 Å outwards on average. By the cell's stress and the host's bulk modulus, each atom of Zn would shrink the crystal by 0.7 Å³, or 7% of a mean atom's volume. No moment was put on the solute.", "The remaining notes are on the crystal's structure and ground state.", "The crystal lies 326 meV per atom above another structure of this formula, one from OQMD in space group Pm-3m."]}, "run_times": {"this_property": ["Choice of a supercell: 3 s on 16 vCPUs (AMD EPYC).", "r²SCAN single point, 3 runs (2 atoms, 6,912 k-points): 20 to 26 s each on 4 vCPUs (AMD EPYC), summing to 67 s.", "r²SCAN single point, 4 runs (64 atoms): from 43 s (3×3×3 k-mesh, spin-polarised) to 1.9 min (6×6×6 k-mesh) on 16 vCPUs (AMD EPYC), summing to 5.3 min.", "r²SCAN relaxation in a fixed cell, 4 runs (64 atoms, 3×3×3 k-mesh): from 38 s (5 steps) to 51 s (7 steps) on 16 vCPUs (AMD EPYC), summing to 2.9 min.", "Together these used 2.3 vCPU-hours.", "Its runs, timed or not, include those on the perfect crystal, but not any shared ones behind its elements' energies and its competing phases."]}}